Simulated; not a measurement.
{"formula": "Fr2AgBiCl6", "space_group": "Fm-3m", "property": "effective masses", "method": {"name": "r²SCAN+rVV10 without spin–orbit coupling or phonons, as the bare bands' conductivity masses, averaged over each edge's carriers at 300 K", "program": "The DFT code and BoltzTraP2 26.3.1", "known_error": "Without spin–orbit coupling, masses in compounds of Tl, Pb, Bi, Po or At can be far off, and in our tests on two lead chalcogenides were about four times the measured ones or more."}, "notes": ["The distance to the next band is the least at one k-point, among the states within 0.1 eV of the edge.", "Spin–orbit coupling on its heavy atoms can change the masses markedly.", "The remaining notes are on the crystal's structure and ground state.", "Nearly all the compounds of Fr from which the hull is built are copies of like elements' compounds, so a missing competing phase is likelier than usual.", "r²SCAN+rVV10 puts Cu's and Ag's filled d levels too high, so such a compound's gap is typically 1 to 2 eV too narrow, and can close.", "With spin–orbit coupling a gap in r²SCAN+rVV10 is usually too narrow, so it needn't be nearer the real one than the gap without."], "caution": "Some of these results are doubtful; see the notes after them.", "values": {"electron_mass_mₑ": 0.39, "electron_density_of_states_mass_mₑ": 0.98, "effective_density_of_conduction_states_at_300_K_per_cm3": 2.4e+19, "conduction_bottom_at": "L", "distance_to_the_next_conduction_band_eV": 1.72, "hole_mass_mₑ": 0.47, "hole_density_of_states_mass_mₑ": 1.2, "effective_density_of_valence_states_at_300_K_per_cm3": 3.3e+19, "valence_top_at": "X", "distance_to_the_next_valence_band_eV": 0.64}, "structure": {"cell": {"a": 10.763}, "sites": [["Fr", "8c", 0.25, 0.25, 0.25], ["Ag", "4a", 0, 0, 0], ["Bi", "4b", 0.5, 0.5, 0.5], ["Cl", "24e", 0.2489, 0, 0]], "relaxed_in": "r²SCAN+rVV10", "starting_structure": "a guess, made by putting other elements into another crystal's structure, with its cell estimated from like compounds, by learned potentials and a fit to DFT's volumes"}, "ground_state": {"method": "r²SCAN+rVV10", "program": "dft", "energy_above_hull_meV_per_atom": 0, "magnetic_order": "none"}, "notes_on_the_results": {"notes": ["With spin–orbit coupling the conduction bottom is at Γ, so the electrons' masses may differ from these."]}, "run_times": {"this_property": ["r²SCAN+rVV10 single point with band energies (10 atoms, 3×3×3 k-mesh, bands at 16 k-points): 30 s on 4 vCPUs (Intel Xeon).", "r²SCAN+rVV10 single point with band energies, 5 runs (10 atoms, 3×3×3 k-mesh): from 6 s (bands at 87 k-points) to 50 s (bands at 320 k-points) on 16 vCPUs, summing to 2.3 min.", "BoltzTraP2, band interpolation and Boltzmann transport (10 atoms, 2 bands, 379 irreducible k-points): 7 s on 4 vCPUs (Intel Xeon).", "Together these used 39 vCPU-minutes."]}}